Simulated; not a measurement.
{"fragment": "Ta(CH3O)3", "formula": "TaC3H9O3", "face": "TaSi₂(10-12)", "about": "Part of a network of reactions for the thermal atomic layer deposition of TaSi2 on itself. The slab was cut from the crystal at rev-vdW-DF2's lattice (a = 4.800, c = 6.586 Å), and is 7.6 Å thick, with its lowest 52% of atoms held and Si outermost. In rev-vdW-DF2 it had the lowest surface energy of 24 endings of 6 low-index faces that aren't polar, each in its smallest cell, at chemical potentials midway between those of the film's equilibria with its two neighbouring solids. In rev-vdW-DF2's tests of this slab with Cl, CO and an adatom, a finer k-mesh than the energies' moved an energy of adsorption by up to 0.009 eV (0.6%), a wider cell (where the site was the same) by 0.01 eV (0.7%), and more held layers by 0.06 eV (3.8%), where the percentages are of those energies' mean size.", "method": "Plane-wave PAW DFT. rev-vdW-DF2 made the structures and vibrations, from starts that learned potentials proposed, and r²SCAN+rVV10, optB88-vdW and RPBE are single points on those structures. optB88-vdW is close kin to rev-vdW-DF2, so their agreement shows little, and RPBE has no dispersion, so it binds large fragments too weakly. A star marks what is adsorbed. Each fragment is alone in its cell on a clean face, where a film that grows is crowded and rough. Energies are electronic, with no zero-point energy unless they say so. The slab is Ta27Si60, with its lowest 45 atoms held, in a cell of 1.53 nm² by 25 Å, with a dipole correction. Its k-mesh is 2×2 shifted for structures and 3×3 shifted for energies, which are extrapolated from a Gaussian smearing of 0.2 eV. Each energy had a search for lower electronic states. rev-vdW-DF2's also tested for a magnet, and the other methods have spin only where it found one. Free molecules and solids were relaxed in rev-vdW-DF2 too, in cells and meshes of their own, and each method has one cutoff for them and the slab. Atoms count as bonded within 1.22 times the sum of their covalent radii plus 0.1 Å, and hollows of different stacking aren't told apart. Wavenumbers are with the slab held still, so by the reduced mass the stretch of a bond to one of its atoms is too low, by up to about half where that atom is much the lighter.", "search": "The learned potential PET-MAD relaxed 112 starts, which were made by docking it at random sites. It then tried 96 changes to the lowest. Another learned potential relaxed 144 more starts. DFT relaxed 5 of the proposed structures.", "known_errors": ["Against 9 binding energies of H, O and small molecules on Ru, Rh and Ir, derived from measurements, the mean absolute error was 0.33 eV (29% of the mean size) in rev-vdW-DF2, 0.49 (43%) in r²SCAN+rVV10, 0.33 (29%) in optB88-vdW and 0.29 (25%) in RPBE. In rev-vdW-DF2, all of them were too strong. RPBE's error is mostly that of NH₃ and two alkanes, which it binds too weakly or not at all. In rev-vdW-DF2, 7 differences between them of over 0.2 eV (0.61 on average) were 25% off, and 100% had the right sign. So rev-vdW-DF2 missed our pass mark (0.2 eV and 25%, with differences under 50% off and 85% right in sign). Trends between faces are barely tested. No measured case had a halogen, a precursor or a large ligand, or was on Mo or a compound.", "In all 26 whole reactions that were checked against tabulated enthalpies (of metal halides, carbonyls and RuO₄), all four methods put the way from the gaseous precursor to the film too far uphill, by a mean 1.6 to 1.9 eV a molecule (47% to 57% of the mean size). Their spread doesn't show this error, and how it's shared among the steps is unknown.", "A random 75 early fragments were searched again, about three times as hard and from another seed. In rev-vdW-DF2 that found a state over 0.1 eV lower (3% of a mean formation energy) in 6 of them, by at most 0.8 eV. The larger ones among them had had about 50 to 65 starts on PET-MAD, where later ones have 112."], "first_starts_that_became_something_else_on_PET-MAD": {"Ta(CH3O)2* + CH3O*": 4}, "formation_energy_eV": {"reaction": "Ta(solid) + 3 CH4(g) + 3 H2O(g) → Ta(CH3O)3* + 4.5 H2(g)", "rev-vdW-DF2": -0.29, "r²SCAN+rVV10": -0.33, "optB88-vdW": -0.61, "RPBE": 1.69, "range": "2.30 eV, 315% of their mean size (0.32 eV without RPBE)", "signs": "differ, but only by RPBE's"}, "in_rev-vdW-DF2": {"bonded": "Ta to 4 Si and 2 Ta; O to 1 Ta (×2)", "bonds_to_the_slab_Å": {"Ta1–Si(s)": [2.59, 2.59, 2.75, 2.91], "Ta1–Ta(s)": [2.96, 3.29], "O11–Ta(s)": [2.17], "O16–Ta(s)": [2.2]}, "own_bonds_Å": {"Ta1–O6": 1.93, "C2–O6": 1.41, "Ta1–O11": 2.08, "C7–O11": 1.44, "Ta1–O16": 2.1, "C12–O16": 1.43}, "bader_charge_e": -0.03, "bader_charges_e": {"Ta1": 1.81, "C2": 0.53, "O6": -1.13, "C7": 0.46, "O11": -1.18, "C12": 0.47, "O16": -1.16}, "work_function_eV": {"clean": 4.94, "with_it": 4.1}, "d_band_centre_of_the_bonded_atoms_when_clean_eV": 0.62, "largest_move_of_a_slab_atom_Å": 0.99, "wavenumbers_cm-1": "49 54 70 70 93 101 113 122 144 158 170 188 198 211 221 285 339 345 407 426 487 985 990 1084 1116 1119 1131 1136 1137 1148 1401 1404 1419 1422 1426 1428 1433 1435 1439 2872 2887 2908 2954 2961 2971 2985 3005 3031", "poses_and_their_eV_above_it_on_the_structures_mesh": [["Ta to 4 Si and 2 Ta; O to 1 Ta (×2)", 0.0], ["Ta to 5 Si and 2 Ta; O to 1 Ta; O to 1 Si", 0.04], ["Ta to 3 Si and 3 Ta; O to 1 Ta (×2)", 0.19]], "structure_Å": "Ta1 0.00 0.00 1.03; C2 1.91 -0.97 3.37; H3 1.98 -0.46 4.34; H4 2.80 -0.72 2.76; H5 1.92 -2.06 3.55; O6 0.73 -0.60 2.70; C7 -2.01 -2.01 2.48; H8 -2.03 -3.09 2.24; H9 -3.02 -1.70 2.79; H10 -1.29 -1.82 3.28; O11 -1.63 -1.26 1.32; C12 1.32 2.42 2.52; H13 1.30 3.52 2.59; H14 2.36 2.10 2.28; H15 1.02 1.98 3.48; O16 0.41 2.01 1.50; Si(s) -0.18 -0.19 -1.55; Ta(s) -2.57 -1.19 -0.64; Ta(s) 0.59 2.36 -0.66; Si(s) 1.60 -1.82 -0.58; Si(s) 2.46 0.55 -0.06; Si(s) -1.94 1.36 -0.03"}, "notes_on_the_results": {"doubts": ["It moves an atom of the slab by 0.99 Å, so it doesn't simply lie on the face as that was cut."]}, "run_times": ["a search for a fragment's poses with the learned potential PET-MAD (103 atoms): 912 s on 16 vCPUs (Intel Xeon).", "relaxations with a learned potential, and not DFT (103 atoms): 22 s on one shared H100.", "rev-vdW-DF2 relaxation of a slab, 6 runs (87 to 103 atoms): 36 to 555 s each on 16 vCPUs (AMD EPYC).", "rev-vdW-DF2 single point on a slab, with a search for lower electronic states, 4 runs (87 to 103 atoms): 24 to 835 s each on 16 vCPUs (AMD EPYC, Intel Xeon).", "r²SCAN+rVV10 single point on a slab, with a search for lower electronic states, 2 runs (87 to 103 atoms): 135 to 310 s each on 16 vCPUs (AMD EPYC).", "optB88-vdW single point on a slab, with a search for lower electronic states, 2 runs (87 to 103 atoms): 43 to 80 s each on 16 vCPUs (AMD EPYC).", "RPBE single point on a slab, with a search for lower electronic states, 2 runs (87 to 103 atoms): 48 to 72 s each on 16 vCPUs (AMD EPYC).", "rev-vdW-DF2 force constants of an adsorbate by finite differences in the DFT code, 3 runs (103 atoms): 508 to 1,330 s each on 16 vCPUs (AMD EPYC)."]}